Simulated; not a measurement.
{"formula": "Bi2CuFeO6", "space_group": "R3", "property": "relaxed structure and formation energy", "method": {"name": "r²SCAN+U (U = 2.5 eV on Fe)", "program": "dft", "known_error": "On oxides and halides with a U in our tests, it missed measured formation enthalpies by 0.03 eV per atom and volumes by 1% on average. Its competing phases and elements may have used any of our builds. Put on one zero, their energies agreed within 0.13 meV per atom in nine of ten, but about one magnetic run in fifty ended in another state."}, "notes": ["A learned potential took the relaxation's first steps, and DFT finished it. No distortion of lower symmetry was looked for, except any that an order of spins or orbitals brings, so the crystal may be unstable against one.", "The values with spin–orbit coupling rest on a further run, with no atom moved and the spins started along c. All the others leave it out. In our tests on four compounds of Pb, formation energies lay 0.12 eV per atom below measured enthalpies on average without the coupling, and 0.03 below with it.", "The hull is built from a list of measured and predicted phases of these elements, in the same method. Most of those were relaxed by a learned potential and then loosely by DFT, which in a few left the potential's cell as it was.", "The energies of the metals with a U, and of O₂, F₂ and Cl₂, each have a shift that is fitted to measured formation enthalpies.", "A label such as Bi1 counts that element's sites, in the structure's order.", "The formation energy is relative to rhombohedral Bi, fcc Cu, Fe's fitted energy and O₂'s fitted energy.", "Our list of phases has no other structure of this formula, so none was compared.", "r²SCAN binds monovalent Cu in oxides too weakly against divalent Cu and the metal, by about 0.1 eV for each Cu atom in our test against measurement. So it makes Cu₂O unstable against CuO and Cu, though the real one is stable.", "r²SCAN+U can choose the wrong magnetic order, or give one to a crystal that really has none."], "caution": "Some of these results are doubtful; see the notes after them.", "values": {"formation_energy_eV_per_atom": -1.272, "energy_above_hull_meV_per_atom": 40, "band_gap_eV": 0.53, "gap_is_direct": false, "least_direct_gap_eV": 0.8, "density_g_per_cm3": 8.7, "volume_Å3_per_atom": 12.09, "magnetic_order": "ferrimagnetic", "kind_of_order_is_decided_in_this_method": true, "net_moment_μB_per_formula_unit": 3.0, "formation_energy_with_spin_orbit_eV_per_atom": -1.177, "band_gap_with_spin_orbit_eV": 0.5, "dimensions_of_bonding": 3, "is_polar": true, "nearest_neighbours_Å": {"Fe–O": 1.94, "Cu–O": 1.98, "Bi–O": 2.29}, "neighbours": {"Bi1": "6 O (3 at 2.29 and 3 at 2.50 Å)", "Bi2": "6 O (3 at 2.32 and 3 at 2.47 Å)", "Cu": "6 O (3 at 1.98 and 3 at 2.03 Å) [CuO₆ octahedron, angles 83 to 98°]", "Fe": "6 O (3 at 1.94 and 3 at 2.06 Å) [FeO₆ octahedron, angles 81 to 99°]", "O1": "1 Cu at 1.98 Å, 1 Fe at 2.06 Å and 2 Bi at 2.29 and 2.47 Å", "O2": "1 Fe at 1.94 Å, 1 Cu at 2.03 Å (Fe–O–Cu 157°) and 2 Bi at 2.32 and 2.50 Å"}, "shortest_distances_of_other_pairs_Å": {"Bi–Cu": 3.01, "Bi–Fe": 3.04, "Cu–Fe": 3.89, "Bi–Bi": 3.91}, "lowest_mixture_of_other_formulas": [{"formula": "Bi4O7", "space_group": "P-1", "share_of_atoms": 0.33, "formation_energy_eV_per_atom": -1.291, "structure_is_from": "the Materials Project"}, {"formula": "BiCu2O4", "space_group": "I4_1/a", "share_of_atoms": 0.28, "formation_energy_eV_per_atom": -1.021, "structure_is_from": "our own calculations"}, {"formula": "Fe2O3", "space_group": "R-3c", "share_of_atoms": 0.25, "formation_energy_eV_per_atom": -1.703, "structure_is_from": "the Materials Project"}, {"formula": "Bi2CuO4", "space_group": "P4/ncc", "share_of_atoms": 0.14, "formation_energy_eV_per_atom": -1.247, "structure_is_from": "the Materials Project"}], "energy_above_that_mixture_meV_per_atom": 40}, "structure": {"cell": {"a": 5.531, "c": 13.688}, "sites": [["Bi", "3a", 0, 0, 0], ["Bi", "3a", 0, 0, 0.4978], ["Cu", "3a", 0, 0, 0.7181], ["Fe", "3a", 0, 0, 0.222], ["O", "9b", 0.1104, 0.3519, 0.7897], ["O", "9b", 0.1132, 0.7639, 0.29]], "relaxed_in": "r²SCAN+U (U = 2.5 eV on Fe)", "before_relaxation": {"source": "a calculated one, made by putting other elements into a structure from the Materials Project or the Crystallography Open Database and relaxing it with the learned potential PET-OMat", "space_group": "R3", "cell": {"a": 5.59, "c": 13.835}, "sites": [["Bi", "3a", 0, 0, 0], ["Bi", "3a", 0, 0, 0.4991], ["Cu", "3a", 0, 0, 0.7207], ["Fe", "3a", 0, 0, 0.2225], ["O", "9b", 0.1006, 0.355, 0.7915], ["O", "9b", 0.1009, 0.7539, 0.2911]]}}, "notes_on_the_results": {"notes": ["Through its 6 O, Bi1 shares a face with 1 Fe, edges with 3 Cu, and corners with 6 Bi (Bi–O–Bi 110°) and 3 Fe. Through its 6 O, Bi2 shares a face with 1 Cu, edges with 3 Fe, and corners with 6 Bi (Bi–O–Bi 110°) and 3 Cu. Through its 6 O, Cu shares a face with 1 Bi, edges with 3 Bi, and corners with 3 Bi and 6 Fe. Through its 6 O, Fe shares a face with 1 Bi, edges with 3 Bi, and corners with 3 Bi and 6 Cu.", "Occupations of the d shells' natural orbitals, out of 1 for each spin, with U = 2.5 eV on Fe: Fe, majority 1.00 × 3, 0.96 × 2 and minority 0.28 × 2, 0.11 × 3.", "The band gap is indirect, from a point near k = (0.22, 0.11, 0.78) to the zone-boundary point k = (0, 0.5, 1). Both edges of the gap belong to the majority spin. The least direct gap within one spin lies at the zone-boundary point k = (0, 0.5, 1). Here k is in the reciprocal axes of the conventional cell.", "Spin–orbit coupling changes the gap by at most a third, and on average narrows the direct gaps by under a third of the least one, so the bands are taken not to be inverted by it.", "The crystal has moments on Cu, which has no U, and in our tests on such compounds the gap in r²SCAN+U was typically a third of HSE06's."]}, "run_times": {"relaxation_and_ground_state": ["r²SCAN+U single point, 12 runs: from 7 s (10 atoms, 162 k-points, light settings) to 2.6 min (40 atoms, 64 k-points, spin-polarised, light settings) on 4 vCPUs, summing to 8.4 min.", "r²SCAN+U single point (20 atoms, 150 k-points, spin-polarised): 5 s on one H100 GPU.", "r²SCAN+U search for the lowest filling of the orbitals (10 atoms, 3×3×3 k-mesh, spin-polarised, light settings): 51 s on 4 vCPUs (AMD EPYC 7R43).", "r²SCAN+U single point, 9 runs (10 atoms, spin-polarised): from 13 s (98 k-points, light settings) to 94 s (9×9×9 k-mesh) on 4 vCPUs, summing to 7.0 min.", "r²SCAN+U single point (40 atoms, 54 k-points, spin-polarised, light settings): 70 s on 16 vCPUs (AMD EPYC).", "r²SCAN+U single point (40 atoms, 64 k-points, spin-polarised, light settings): 15 s on one H100 GPU.", "r²SCAN+U relaxation (10 atoms, 7×7×7 k-mesh, spin-polarised, 8 steps): 25 s on one H100 GPU.", "r²SCAN+U relaxation (10 atoms, 9×9×9 k-mesh, spin-polarised, 6 steps): 76 s on 4 vCPUs (AMD EPYC 9R45).", "r²SCAN+U relaxation (20 atoms, 72 k-points, spin-polarised, 6 steps): 6 s on one H100 GPU.", "r²SCAN+U single point with band energies (10 atoms, 9×9×9 k-mesh, bands at 176 k-points, spin-polarised): 4 s on one H100 GPU.", "r²SCAN+U single point with band energies, 2 runs (10 atoms, spin-polarised): 18 s (98 k-points, bands at 16 k-points) and 75 s (9×9×9 k-mesh, bands at 58 k-points) on 4 vCPUs (Intel Xeon).", "r²SCAN+U+SOC single point with band energies (10 atoms, 98 k-points, bands at 16 k-points): 7.9 min on 4 vCPUs (AMD EPYC 7R43).", "r²SCAN+U+SOC single point with band energies (10 atoms, 98 k-points, with a search for the band edges over many further k-points): 40 s on one H100 GPU.", "Together these used 2.1 vCPU-hours and 95 s of an H100."]}}